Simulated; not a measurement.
{"formula": "CaAgF3", "space_group": "Pnma", "property": "surface energy and band edges", "of": {"face": "(0 1 0)", "terminations": ["F, with Ca at 0.57 Å beneath it as cut", "AgF, with F at 1.54 Å beneath it as cut"]}, "method": {"name": "r²SCAN on a slab, with HSE06 for the band edges that are marked so", "program": "dft", "known_error": "In our tests on ten faces, ionisation energies were on average 0.4 eV off in HSE06 and 0.8 in r²SCAN, and up to 1.1 and 1.7 too low (MgO), and seven faces' affinities 0.3 and 0.4 eV off on average, and up to 0.9 and 1.2; the surface energy is untested."}, "notes": ["The band edges are the crystal's own, and leave out the face's states in the gap, which either side may hold.", "The cut breaks 11.2 Ag–F (2.40 to 2.74 Å) and 5.6 Ca–F (2.26 Å) bonds per nm², for the two new faces together.", "The slab's two sides differ, so its energy and stress are their means, and any pair of numbers is in the order of the terminations.", "The slab is bare and stoichiometric. A learned potential (PET-OMat) chose its cut and starting positions, from which r²SCAN relaxed it, with its middle held. A reconstruction may have been missed.", "The remaining notes are on the crystal's structure and ground state.", "r²SCAN puts Cu's and Ag's filled d levels too high, so such a compound's gap is typically 1 to 2 eV too narrow, and can close."], "caution": "The crystal's structure or ground state is in some doubt; see the notes after the results.", "values": {"mean_surface_energy_J_per_m2": 0.51, "ionisation_energy_eV": [5.78, 6.48], "electron_affinity_eV": [3.06, 3.76], "ionisation_energy_hse06_eV": [6.86, 7.49], "electron_affinity_hse06_eV": [2.64, 3.26], "filled_surface_states_above_valence_top_eV": 0.3, "mean_tensile_surface_stress_averaged_over_directions_N_per_m": 0.1, "outer_atoms_move_out_from_slab_middle_A": [{"F": -0.07}, {"Ag": -0.21, "F": -0.05}]}, "structure": {"cell": {"a": 6.073, "b": 8.446, "c": 5.868}, "sites": [["Ag", "4c", 0.0586, 0.25, 0.4802], ["Ca", "4a", 0, 0, 0], ["F", "4c", 0.437, 0.25, 0.6233], ["F", "8d", 0.1949, 0.5675, 0.6907]], "relaxed_in": "r²SCAN", "starting_structure": "a calculated one from the Alexandria database", "slab": {"atoms": 60, "thickness_A": 25.3, "surface_cell": {"a": 5.87, "b": 6.07, "gamma": 90.0}}}, "ground_state": {"method": "r²SCAN", "program": "dft", "energy_above_hull_meV_per_atom": 69, "magnetic_order": "none"}, "notes_on_the_results": {"notes": ["Another cut of this face gives 0.62 J/m².", "The remaining notes are on the crystal's structure and ground state.", "Only estimates put some other structures of this formula higher, so one may still be lower. They rest partly on a stored DFT result in the DFT code's r²SCAN+rVV10, shifted by a fit to the scale of the DFT code's r²SCAN, and partly on a structure that a learned potential relaxed, and DFT didn't."]}, "run_times": {"this_property": ["The learned potential PET-OMat, first guess at the structure, which DFT may not use (20 atoms): 42 s on 4 vCPUs (AMD EPYC).", "The learned potential PET-OMat, screening and relaxations of candidate slabs, 3 runs (at most 128 atoms): from 72 s (1 face) to 8.7 min (14 faces) on 16 vCPUs (Intel Xeon), summing to 11 min.", "r²SCAN single point, 7 runs (cell with vacuum): from 22 s (40 atoms, 16 k-points) to 43 s (60 atoms, 12 k-points) on 16 vCPUs, summing to 3.6 min.", "r²SCAN single point, 9 runs: from 16 s (20 atoms, 48 k-points) to 81 s (40 atoms, 12 k-points, cell with vacuum) on 4 vCPUs (Intel Xeon), summing to 6.6 min.", "r²SCAN relaxation in a fixed cell, 8 runs (cell with vacuum): from 19 s (40 atoms, 6 k-points, 6 steps) to 69 s (60 atoms, 9 k-points, 5 steps) on 16 vCPUs, summing to 4.5 min.", "r²SCAN single point with band energies, 4 runs (60 atoms, cell with vacuum): from 51 s (12 k-points, bands at 22 k-points) to 95 s (12 k-points, bands at 16 k-points) on 16 vCPUs, summing to 4.6 min.", "r²SCAN single point with band energies, 2 runs (20 atoms, bands at 1 k-point): 13 s (24 k-points) and 14 s (32 k-points) on 4 vCPUs (Intel Xeon).", "HSE06 single point with band energies (20 atoms, 32 k-points, bands at 1 k-point): 34 s on 16 vCPUs (AMD EPYC).", "HSE06 single point, 4 runs (40 atoms, cell with vacuum): from 42 s (6 k-points) to 2.2 min (4 k-points) on 16 vCPUs, summing to 4.8 min.", "Together these used 8.3 vCPU-hours.", "These runs were for 4 cuts of its faces together."]}}